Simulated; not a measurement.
{"formula": "Na3Pu3TaS8", "space_group": "R-3m", "property": "band gap", "method": {"name": "HSE06, without phonons or spin–orbit coupling", "program": "dft", "known_error": "We have no test on such magnets, and in our tests on four magnetic dioxides of actinides HSE06 missed the measured gap by 0.3 eV on average."}, "notes": ["The least direct gap is taken within one spin.", "HSE06's band edges were sought on its k-mesh, at points where the ground state's bands lie at or near their edges, and where its own levels pointed to a narrower gap. So a place that symmetry doesn't fix is usually taken from those bands, and is only rough.", "HSE06 with spin–orbit coupling isn't set up here for magnets.", "Spin–orbit coupling, which is left out, splits a partly filled f shell, and may change this gap markedly.", "Coordinates of k are in the reciprocal axes of the conventional cell.", "The remaining notes are on the crystal's structure and ground state.", "A partly filled 5f shell has several states in r²SCAN, and a calculation can end in one that is up to 0.1 eV per atom above the lowest, with another gap and another ranking of the magnetic orders.", "r²SCAN puts the filled 5f levels of plutonium too high and the empty ones too low, which can close a gap, and then makes its magnetic order unreliable.", "r²SCAN can give a metal moments that are too large, or that the real one lacks, and can choose the wrong order."], "caution": "Some of these results are doubtful; see the notes after them.", "values": {"band_gap_eV": 0.3, "gap_type": "indirect", "valence_top_at": "near k = (0.32, 0.32, 0)", "conduction_bottom_at": "Γ", "least_direct_gap_eV": 0.85, "least_direct_gap_at": "zone-boundary point k = (0.5, 0, 0.5)", "band_gap_with_spin_orbit_eV": null}, "structure": {"cell": {"a": 7.953, "c": 19.938}, "sites": [["Na", "9d", 0.5, 0, 0.5], ["Pu", "9e", 0.5, 0, 0], ["Ta", "3a", 0, 0, 0], ["S", "6c", 0, 0, 0.2542], ["S", "18h", 0.1498, 0.8502, 0.0712]], "relaxed_in": "r²SCAN", "starting_structure": "a calculated one from the Alexandria database"}, "ground_state": {"method": "r²SCAN", "program": "dft", "energy_above_hull_meV_per_atom": 53, "band_gap_eV": 0.0, "band_gap_with_spin_orbit_eV": 0.0, "magnetic_order": "ferromagnetic", "kind_of_order_is_decided_in_this_method": false}, "notes_on_the_results": {"notes": ["Both edges belong to the majority spin.", "HSE06 can hold up moments and open a false gap in a compound of a 4d or 5d metal that is really a metal, as many ruthenates and molybdates are.", "The remaining notes are on the crystal's structure and ground state.", "The ground state's moments on plutonium are the spins alone, without the orbital moments that spin–orbit coupling brings. The real moments on plutonium, and their order, may be quite different, or they may vanish.", "The magnetic order is undecided, since the lowest states are too close to rank with confidence.", "The Ta ions lie on a symmetry axis and, by a rough count from the net moment, may have their d level partly filled. Uniform strains that split it led to no clearly lower state, but no run started from a Jahn–Teller distortion that alternates from ion to ion. So r²SCAN could have missed a gap that needs such a distortion, or an order of the orbitals or charges.", "Spin–orbit coupling takes the ground state's density of states at the Fermi level from 0.48 to 0.30 per eV per atom."]}, "run_times": {"this_property": ["HSE06 single point with band energies, 2 runs (15 atoms, 50 k-points, spin-polarised): 7.4 min (bands at 6 k-points) and 8.6 min (bands at 8 k-points) on 16 vCPUs (Intel Xeon).", "HSE06 single point with band energies (15 atoms, 50 k-points, bands at 8 k-points, spin-polarised): 4.8 min on 32 vCPUs (Intel Xeon).", "PBEsol+U single point, 2 runs (15 atoms, 2×2×2 k-mesh, spin-polarised): 13 to 27 s each on 4 vCPUs (Intel Xeon).", "PBEsol+U search for the lowest filling of the orbitals (15 atoms, 2×2×2 k-mesh, spin-polarised, light settings): 2.0 min on 4 vCPUs (Intel Xeon).", "Together these used 7.0 vCPU-hours."]}}